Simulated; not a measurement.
{"formula": "Tl2CdMoF6", "space_group": "Fm-3m", "property": "relaxed structure and formation energy", "method": {"name": "r²SCAN+U (U = 2.7 eV on Mo)", "program": "our DFT code", "known_error": "On oxides and halides with a U in our tests, it missed measured formation enthalpies by 0.03 eV per atom and volumes by 1% on average. Its competing phases and elements may have used any of our builds. Put on one zero, their energies agreed within 0.13 meV per atom in nine of ten, but about one magnetic run in fifty ended in another state."}, "notes": ["A learned potential took the relaxation's first steps, and DFT finished it. No distortion of lower symmetry was looked for, except any that an order of spins or orbitals brings, so the crystal may be unstable against one.", "The values with spin–orbit coupling rest on a further run, with no atom moved and the spins started along c. All the others leave it out. In our tests on six compounds, our DFT code and VASP differed by 0.01 eV per atom on average in the coupling's effect on the formation energy.", "The hull is built from a list of measured and predicted phases of these elements, in the same method. Most of those were relaxed by a learned potential and then loosely by DFT, which in a few left the potential's cell as it was.", "The energies of the metals with a U, and of O₂, F₂ and Cl₂, each have a shift that is fitted to measured formation enthalpies.", "In our tests on fluorides of Cr and Co, the method favoured the metal's higher valence by about 0.2 eV per metal atom, which bears on the energy above the hull.", "The states at the Fermi level are averaged over about 0.1 eV.", "The formation energy is relative to hcp Tl, hcp Cd, Mo's fitted energy and F₂'s fitted energy.", "Our list of phases has no other structure of this formula, so none was compared.", "r²SCAN+U can choose the wrong magnetic order, or give one to a crystal that really has none."], "caution": "Some of these results are doubtful; see the notes after them.", "values": {"formation_energy_eV_per_atom": -2.188, "energy_above_hull_meV_per_atom": 111, "band_gap_eV": 0.0, "states_at_fermi_level_per_eV_per_atom": 0.15, "unenhanced_sommerfeld_coefficient_mJ_per_K2_per_mol_of_atoms": 0.36, "density_g_per_cm3": 7.01, "volume_Å3_per_atom": 17.32, "magnetic_order": "ferromagnetic", "kind_of_order_is_decided_in_this_method": false, "net_moment_μB_per_formula_unit": 3.18, "formation_energy_with_spin_orbit_eV_per_atom": -2.154, "band_gap_with_spin_orbit_eV": 0.0, "states_at_fermi_level_with_spin_orbit_per_eV_per_atom": 0.16, "dimensions_of_bonding": 3, "is_polar": false, "nearest_neighbours_Å": {"Mo–F": 2.08, "Cd–F": 2.35, "Tl–F": 3.13}, "neighbours": {"Tl": "12 F at 3.13 Å [TlF₁₂ cuboctahedron]", "Cd": "6 F at 2.35 Å [CdF₆ octahedron]", "Mo": "6 F at 2.08 Å [MoF₆ octahedron]", "F": "1 Mo at 2.08 Å, 1 Cd at 2.35 Å (Mo–F–Cd 180°) and 4 Tl at 3.13 Å"}, "shortest_distances_of_other_pairs_Å": {"Tl–Cd": 3.83, "Tl–Mo": 3.83}, "lowest_mixture_of_other_formulas": [{"formula": "Tl2MoF5", "space_group": "C2/c", "share_of_atoms": 0.8, "formation_energy_eV_per_atom": -2.404, "structure_is_from": "Alexandria"}, {"formula": "CdF2", "space_group": "Fm-3m", "share_of_atoms": 0.15, "formation_energy_eV_per_atom": -2.509, "structure_is_from": "the Materials Project"}, {"formula": "Cd", "share_of_atoms": 0.05}], "energy_above_that_mixture_meV_per_atom": 111}, "structure": {"cell": {"a": 8.849}, "sites": [["Tl", "8c", 0.25, 0.25, 0.25], ["Cd", "4a", 0, 0, 0], ["Mo", "4b", 0.5, 0.5, 0.5], ["F", "24e", 0.2654, 0, 0]], "relaxed_in": "r²SCAN+U (U = 2.7 eV on Mo)", "before_relaxation": {"source": "a calculated one from the Alexandria database", "space_group": "Fm-3m", "cell": {"a": 9.056}, "sites": [["Tl", "8c", 0.25, 0.25, 0.25], ["Cd", "4a", 0, 0, 0], ["Mo", "4b", 0.5, 0.5, 0.5], ["F", "24e", 0.2666, 0, 0]]}}, "notes_on_the_results": {"notes": ["Through its 12 F, Tl shares faces with 6 Tl, 4 Cd and 4 Mo, and corners with 12 Tl. Through its 6 F, Cd shares faces with 8 Tl, and corners with 6 Mo. Through its 6 F, Mo shares faces with 8 Tl, and corners with 6 Cd.", "The magnetic order is undecided, since the lowest states are too close to rank with confidence.", "Occupations of the d shells' natural orbitals, out of 1 for each spin, with U = 2.7 eV on Mo: Mo, majority 0.99 × 3, 0.26 × 2 and minority 0.21 × 2, 0.09 × 3.", "The electrons with a U may settle in several states, and this is the lowest that a search found in this cell.", "Its electrons could fill whole bands, but these overlap the next by at least 1.70 eV.", "The crystal comes out as a metal with its U, which suits insulators: a U favours moments, and an order of charges or orbitals that would open a gap can be missed."]}, "run_times": {"relaxation_and_ground_state": ["The learned potential PET-MAD, first guess at the structure, which DFT may not use (10 atoms): 12 s on 4 vCPUs (AMD EPYC).", "Our DFT code, r²SCAN+U single point, 8 runs (spin-polarised): from 6 s (10 atoms, 4×4×4 k-mesh) to 26 s (20 atoms, 64 k-points, light settings) on 4 vCPUs, summing to 84 s.", "Our DFT code, r²SCAN+U search for the lowest filling of the orbitals, 2 runs (10 atoms, 16 k-points, spin-polarised, light settings): 5 to 6 s each on 4 vCPUs.", "Our DFT code, r²SCAN+U relaxation, 3 runs (spin-polarised): from 12 s (10 atoms, 6×6×6 k-mesh, 6 steps) to 29 s (20 atoms, 256 k-points, 2 steps) on 16 vCPUs (Intel Xeon), summing to 59 s.", "Our DFT code, r²SCAN+U single point (10 atoms, 5×5×5 k-mesh, light settings): 8 s on 4 vCPUs (Intel Xeon).", "Our DFT code, r²SCAN+U single point with band energies (10 atoms, 8×8×8 k-mesh, bands at 68 k-points, spin-polarised): 14 s on 16 vCPUs (Intel Xeon).", "Our DFT code, r²SCAN+U single point with density of states (10 atoms, 5×5×5 k-mesh, 10×10×10 k-mesh for the density of states, spin-polarised): 26 s on 4 vCPUs (Intel Xeon).", "Our DFT code, r²SCAN+U+SOC single point with density of states (10 atoms, 5×5×5 k-mesh, 10×10×10 k-mesh for the density of states): 22 s on 16 vCPUs (Intel Xeon).", "Together these used 35 vCPU-minutes."]}}